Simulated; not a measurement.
{"step": "Ru(cymene)(chd)* + O* → Ru(cyclo[C(CH(CH3)2)CHCHC(CH2)CHCH])(chd)* + OH*", "covered_by": "O*, 8 in the cell, or 5.0 a nm²", "abbreviations": {"cymene": "p-cymene, C10H14", "chd": "1,3-cyclohexadiene, C6H8"}, "face": "Ru(0001)", "about": "Part of a network of reactions for the thermal atomic layer deposition of Ru on itself. The slab was cut from the crystal at rev-vdW-DF2's lattice (a = 2.711, c = 4.276 Å), and is 6.4 Å thick, with its lowest 50% of atoms held. In rev-vdW-DF2's tests of this slab with Cl, CO and an adatom, a finer k-mesh than the energies' moved an energy of adsorption by up to 0.01 eV (0.5%), a wider cell (where the site was the same) by 0.01 eV (0.6%), and more held layers by 0.07 eV (3.3%), where the percentages are of those energies' mean size.", "method": "Plane-wave PAW DFT in our DFT code. rev-vdW-DF2 made the structures and vibrations, from starts that learned potentials proposed, and r²SCAN+rVV10, optB88-vdW and RPBE are single points on those structures. optB88-vdW is close kin to rev-vdW-DF2, so their agreement shows little. RPBE has no dispersion, so it binds large fragments too weakly, to the slab and to each other. A star marks what is adsorbed. Energies are electronic, with no zero-point energy unless they say so. PET-MAD ran with D3 dispersion. The slab is Ru100, with its lowest 50 atoms held, in a cell of 1.59 nm² by 27.5 Å, with a dipole correction. Its k-mesh is 2×2 shifted for structures and 3×3 shifted for energies, which are extrapolated from a Gaussian smearing of 0.2 eV. Each energy had a search for lower electronic states. rev-vdW-DF2's also tested for a magnet, and the other methods have spin only where it found one. In a bond or a structure the slab's atoms are marked (s) and the layer's (l), and z is from the slab's highest atom under the layer alone. Atoms count as bonded within 1.22 times the sum of their covalent radii plus 0.1 Å, and hollows of different stacking aren't told apart. Wavenumbers are with the slab held still, so by the reduced mass the stretch of a bond to one of its atoms is too low, by up to about half where that atom is much the lighter. The layer is held still too, so the stretch of a heavy atom's bond to one of its light atoms can be several times too low. The layer's copies are spectators, and whatever the equation names is added to them. Every structure has that same count, which stay whole on the slab but are arranged anew, and its energy is taken against the layer alone, as its own search arranged it, which needn't be the lowest way. What is added can squeeze the spectators into the rest of a small cell, which can cost more than on a wide face at this coverage. Only a metal atom that is added, bare or in a complex, may bond to spectators, and not if one of its ligands is their like. Any other bond to one counts as another species, and so as another step. Whether such a layer would form, or last at a process's temperature, isn't tested here. Each reactant and product is at its lowest found, in a cell of its own with the whole layer. But Ru(cymene)(chd)* was sought by landing the free molecule, so a lower form may lie behind a barrier. A path may pass through such a form, and the values still count from the given one.", "the_layer_alone_in_rev-vdW-DF2": {"copies_by_their_bonds": {"O to 3 Ru": 8}}, "search": "The learned potential PET-MAD began 18 scans and 40 guesses with the bonds half made, tried tops in 112 further arrangements of the spectators, and refined the lowest. DFT tried 3 of its lowest paths, and a lower one may exist. Moves between sites, of the spectators too, are taken to be faster than the step.", "known_errors": ["Against 15 barriers of small molecules on Ru, Rh, Ir and NiAl, derived from measurements (three are those of functionals that match molecular beams, one of them RPBE), the mean absolute error was 0.41 eV (46% of the mean size) in rev-vdW-DF2, 0.50 (55%) in r²SCAN+rVV10, 0.35 (39%) in optB88-vdW and 0.16 (18%) in RPBE. On average rev-vdW-DF2 put the 7 from the gas 0.56 eV (77%) too low, the 5 splittings on the surface 0.29 eV (31%) too low and the 3 recombinations 0.28 eV (22%) too high. In rev-vdW-DF2, 29 differences between them of over 0.2 eV (0.87 on average) were 58% off, and 86% had the right sign. So rev-vdW-DF2 missed our pass mark (0.2 eV and 25%, with differences under 50% off and 85% right in sign). RPBE met it. Trends between faces are barely tested. No measured case had a halogen, a precursor or a large ligand, or was on Mo or a silicide.", "In all 26 whole reactions that were checked against tabulated enthalpies (of metal halides, carbonyls and RuO₄), all four methods put the way from the gaseous precursor to the film too far uphill, by a mean 1.6 to 1.9 eV a molecule (47% to 57% of the mean size). Their spread doesn't show this error, and how it's shared among the steps is unknown.", "That check is of clean faces. Among spectators only two values were checked, water's binding among O on Ru and CO's barrier to burning among O on Rh (with 0.44 of a layer, against the measured 0.5), and the mean absolute error was 0.18 eV (20% of the mean size) in rev-vdW-DF2, 0.33 (37%) in r²SCAN+rVV10, 0.18 (21%) in optB88-vdW and 0.27 (30%) in RPBE. These are too few for a pass.", "A lower arrangement may exist. A fragment that is no step's reactant has seldom had such a start.", "Of 161 random states and tops on covered faces, a search twice as long from another seed found one lower by over 0.1 eV for 29 (18%), by 1.12 eV at most, and only a higher one for 25. It found one for 1 of the 2 that had none.", "In 14 random cases with no spin in the narrower cells, VASP's r²SCAN+rVV10 gave the saddles' heights over their two ends within 0.008 eV of this program's on average (1.0% of their mean size), and 0.04 eV at worst."], "outcome": "The top is a saddle that was converged on DFT's forces, with a negative curvature along its mode. DFT relaxations from its two sides gave the structures before and after it. Those could stop at 0.05 eV/Å, so either may be a shelf and no true minimum.", "top_above_the_reactants_eV": {"covered": {"rev-vdW-DF2": 1.32, "r²SCAN+rVV10": 1.35, "optB88-vdW": 1.59, "RPBE": 2.28, "range": "0.96 eV, 59% of their mean size (0.27 eV without RPBE)"}, "clean": {"rev-vdW-DF2": 1.37, "r²SCAN+rVV10": 1.52, "optB88-vdW": 1.44, "RPBE": 1.41}}, "rise_of_the_top_from_the_clean_face_eV": {"rev-vdW-DF2": 0.85, "r²SCAN+rVV10": 0.94, "optB88-vdW": 0.8, "RPBE": 0.95, "range": "0.15 eV, 17% of their mean size (0.14 eV without RPBE)", "signs": "agree"}, "rates": {"about": "By transition-state theory, at kT/h over the highest in free energy of the top and the two sides, with no tunnelling, diffusion or count of equivalent paths. Where two fragments meet, a constant is per site, and is to be multiplied by both coverages. The adsorbate's atoms vibrate harmonically on a rigid slab, with imaginary modes and those under 50 cm⁻¹ raised to that, which understates the entropy of what is loosely bound. They leave out the layer's own vibrations and the entropy of its arrangements. The products apart have no energy here, so no rise to them is counted.", "°C": [200, 300, 400], "forward": {"rev-vdW-DF2_zero_point_change_to_the_top_eV": -0.22, "rev-vdW-DF2_prefactor_over_the_top_at_300_°C_per_s": "1.7e+12", "log10_rate_constant_per_s": {"rev-vdW-DF2": [0.4, 2.6, 4.1], "r²SCAN+rVV10": [0.2, 2.3, 3.9], "optB88-vdW": [-2.4, 0.2, 2.0], "RPBE": [-9.7, -5.8, -3.1], "range": [10.1, 8.4, 7.2], "range_without_RPBE": [2.8, 2.4, 2.1]}}}, "in_rev-vdW-DF2": {"apart": {"Ru(cymene)(chd)*": "C to 1 Ru; H to 1 Ru", "O*": "O to 3 Ru"}, "along_the_path": {"before": {"eV_against_the_top_on_the_structures_mesh": -0.95, "parting_C2–H5_Å": 1.14, "forming_H5–O40_Å": 2.86, "bonded": "H to 1 Ru (×2); C to 1 Ru (×3); O to 3 Ru"}, "top": {"eV_against_the_top_on_the_structures_mesh": 0.0, "parting_C2–H5_Å": 1.38, "forming_H5–O40_Å": 1.41, "bonded": "C to 1 Ru (×4); H to 1 Ru; O to 2 Ru"}, "after": {"eV_against_the_top_on_the_structures_mesh": -1.24, "parting_C2–H5_Å": 3.41, "forming_H5–O40_Å": 0.97, "bonded": "C to 1 Ru (×4); O to 3 Ru"}}, "at_the_top": {"bonds_to_the_slab_Å": {"C2–Ru(s)": [2.35], "H5–Ru(s)": [1.99], "C7–Ru(s)": [2.25], "C11–Ru(s)": [2.51], "C24–Ru(s)": [2.3], "O40–Ru(s)": [2.02, 2.02]}, "own_bonds_Å": {"C2–H5": 1.38, "Ru1–C6": 2.29, "C2–C6": 1.49, "Ru1–C7": 2.28, "C6–C7": 1.47, "Ru1–C9": 2.25, "C7–C9": 1.47, "Ru1–C11": 2.31, "C9–C11": 1.45, "C11–C12": 1.53, "C12–C14": 1.53, "C12–C18": 1.52, "Ru1–C22": 2.17, "C11–C22": 1.45, "Ru1–C24": 2.28, "C6–C24": 1.47, "C22–C24": 1.45, "Ru1–C26": 2.14, "Ru1–C28": 2.15, "C26–C28": 1.43, "Ru1–C30": 2.16, "C28–C30": 1.43, "C30–C32": 1.52, "C32–C35": 1.54, "Ru1–C38": 2.15, "C26–C38": 1.44, "C35–C38": 1.52}, "bader_charge_e": -0.59, "bader_charges_e": {"Ru1": 0.64, "C2": -0.21, "C6": -0.1, "C7": -0.19, "C9": -0.16, "C11": -0.12, "C12": 0.07, "C14": 0.02, "C18": 0.01, "C22": -0.1, "C24": -0.19, "C26": -0.1, "C28": -0.1, "C30": -0.11, "C32": 0.06, "C35": 0.06, "C38": -0.1, "O40": -0.86}, "work_function_eV": {"the_layer_alone": 5.69, "with_it": 4.27}, "wavenumbers_cm-1": "1412i 35 46 55 60 72 91 98 101 126 141 150 174 192 212 216 242 265 275 297 325 349 363 368 372 387 402 421 426 434 443 462 514 517 553 556 563 583 607 636 659 735 769 781 814 822 832 847 854 864 872 877 883 896 921 937 940 945 951 986 995 997 1005 1021 1052 1060 1097 1098 1106 1125 1140 1163 1164 1169 1188 1220 1222 1243 1254 1273 1299 1301 1312 1345 1355 1365 1374 1383 1384 1400 1413 1419 1422 1423 1427 1439 1442 1451 1463 2479 2872 2899 2913 2939 2954 2956 2967 2973 3012 3019 3023 3024 3030 3032 3042 3056 3070 3083 3098 3099", "to_the_nearest_spectators_Å": ["H16–O(l) 2.49", "H10–O(l) 2.70", "O40–O(l) 2.87"], "structure_Å": "Ru1 0.00 0.00 4.00; C2 -0.22 -2.79 2.26; H3 0.61 -3.16 2.88; H4 -1.19 -3.04 2.72; H5 -0.15 -3.99 1.58; C6 -0.08 -1.31 2.11; C7 -1.24 -0.42 2.13; H8 -2.22 -0.82 2.42; C9 -1.04 1.03 2.30; H10 -1.93 1.63 2.49; C11 0.27 1.66 2.40; C12 0.46 3.13 2.80; H13 0.76 3.69 1.85; C14 1.62 3.38 3.76; H15 1.68 4.46 3.97; H16 2.59 3.09 3.32; H17 1.48 2.85 4.70; C18 -0.83 3.81 3.25; H19 -1.23 3.34 4.16; H20 -1.62 3.77 2.47; H21 -0.64 4.87 3.45; C22 1.39 0.73 2.50; H23 2.39 1.11 2.68; C24 1.24 -0.69 2.22; H25 2.09 -1.34 2.46; C26 0.96 -0.37 5.87; H27 2.05 -0.30 5.97; C28 0.13 0.77 6.00; H29 0.54 1.76 6.22; C30 -1.25 0.57 5.67; H31 -1.87 1.46 5.57; C32 -1.99 -0.68 6.11; H33 -2.38 -0.53 7.14; H34 -2.87 -0.82 5.47; C35 -1.07 -1.92 6.05; H36 -1.54 -2.72 5.44; H37 -0.92 -2.35 7.05; C38 0.27 -1.56 5.44; H39 0.90 -2.41 5.15; O40 -0.14 -5.40 1.52; Ru(s) -0.14 -2.90 -0.09; Ru(s) -1.51 -0.57 -0.10; Ru(s) -0.14 1.77 -0.06; Ru(s) 1.28 -0.58 -0.08; Ru(s) -1.45 -5.34 -0.01; Ru(s) 1.17 -5.33 -0.01; O(l) 3.84 2.61 1.23; O(l) -4.10 2.61 1.22; O(l) 2.53 -4.41 1.17"}}, "notes": ["Some of the clean face's values are from a cell of another width."], "run_times": ["a search for a fragment's layers with the learned potential PET-MAD (137 atoms): 3,325 s on 16 vCPUs (AMD EPYC).", "anneals by molecular dynamics, and relaxations with a learned potential, and not DFT (108 atoms): 91 s on one shared H100.", "relaxations with a learned potential, and not DFT (108 atoms): 1 s on one shared H100.", "rev-vdW-DF2 relaxation of a slab in our DFT code, 4 runs (108 atoms): 76 to 169 s each on 16 vCPUs (AMD EPYC).", "rev-vdW-DF2 single point on a slab in our DFT code, with a search for lower electronic states, 3 runs (108 atoms): 48 to 780 s each on 16 vCPUs (AMD EPYC).", "a search for a fragment's poses with the learned potential PET-MAD (139 atoms): 688 s on 16 vCPUs (AMD EPYC).", "a search for a step's saddles with the learned potential PET-MAD, 2 runs (140 to 148 atoms): 1,852 to 2,607 s each on 16 vCPUs (AMD EPYC).", "a search for a fragment's poses among spectators with the learned potential PET-MAD (147 atoms): 598 s on 16 vCPUs (Intel Xeon).", "rev-vdW-DF2 search for a saddle and its ends in our DFT code, with the learned potential PET-MAD choosing the steps (148 atoms): 3,058 s on 16 vCPUs (Intel Xeon).", "r²SCAN+rVV10 single point on a slab in our DFT code, with a search for lower electronic states, 2 runs (108 to 148 atoms): 284 to 614 s each on 16 vCPUs (AMD EPYC).", "optB88-vdW single point on a slab in our DFT code, with a search for lower electronic states, 2 runs (108 to 148 atoms): 93 to 279 s each on 16 vCPUs (AMD EPYC, Intel Xeon).", "RPBE single point on a slab in our DFT code, with a search for lower electronic states, 2 runs (108 to 148 atoms): 75 to 245 s each on 16 vCPUs (AMD EPYC, Intel Xeon).", "a run of our DFT code that needed more memory (148 atoms): 1,597 s on 16 vCPUs (AMD EPYC).", "rev-vdW-DF2 single point on a slab in our DFT code, with a search for lower electronic states (148 atoms): 953 s on 32 vCPUs (Intel Xeon).", "rev-vdW-DF2 force constants of an adsorbate by finite differences in our DFT code, 7 runs (148 atoms): 1,760 to 5,096 s each on 16 vCPUs (AMD EPYC, Intel Xeon)."]}